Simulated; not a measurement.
{"formula": "K3NaHf2S6", "space_group": "C2/m", "property": "relaxed structure and formation energy", "method": {"name": "r²SCAN", "program": "dft", "known_error": "On compounds other than oxides and halides in our tests, it missed measured formation enthalpies by 0.06 eV per atom and volumes by 1.6% on average. Its competing phases and elements may have used any of our builds. Put on one zero, their energies agreed within 0.13 meV per atom in nine of ten, but about one magnetic run in fifty ended in another state."}, "notes": ["A learned potential took the relaxation's first steps, and DFT finished it. No distortion of lower symmetry was looked for, except any that an order of spins or orbitals brings, so the crystal may be unstable against one.", "The values with spin–orbit coupling rest on a further run, with no atom moved. All the others leave it out.", "The hull is built from a list of measured and predicted phases of these elements, in the same method. Most of those were relaxed by a learned potential and then loosely by DFT, which in a few left the potential's cell as it was.", "In our tests the cohesive energies of 22 transition metals missed by 0.4 eV per atom on average, and a compound carries its elements' errors in proportion.", "A label such as K1 counts that element's sites, in the structure's order.", "The formation energy is relative to bcc K, bcc Na, hcp Hf and orthorhombic S₈.", "Our list of phases has no other structure of this formula, so none was compared.", "The gap in r²SCAN is typically 20 to 30% too narrow, by our tests."], "structure": {"cell": {"a": 6.739, "b": 11.68, "c": 7.591, "beta": 107.24}, "sites": [["K", "2a", 0, 0, 0], ["K", "4g", 0, 0.3443, 0], ["Na", "2d", 0, 0.5, 0.5], ["Hf", "4h", 0, 0.1678, 0.5], ["S", "4i", 0.2006, 0, 0.6936], ["S", "8j", 0.2506, 0.1831, 0.302]], "relaxed_in": "r²SCAN", "before_relaxation": {"source": "a calculated one from the Open Quantum Materials Database", "space_group": "C2/m", "cell": {"a": 6.759, "b": 11.723, "c": 7.623, "beta": 107.29}, "sites": [["K", "2a", 0, 0, 0], ["K", "4g", 0, 0.3438, 0], ["Na", "2d", 0, 0.5, 0.5], ["Hf", "4h", 0, 0.1678, 0.5], ["S", "4i", 0.1989, 0, 0.6936], ["S", "8j", 0.2498, 0.1842, 0.3028]]}}, "values": {"formation_energy_eV_per_atom": -1.743, "energy_above_hull_meV_per_atom": 0, "cohesive_energy_eV_per_atom": 4.58, "band_gap_eV": 2.64, "gap_is_direct": false, "least_direct_gap_eV": 2.81, "density_g_per_cm3": 4.01, "volume_Å3_per_atom": 23.78, "magnetic_order": "none", "formation_energy_with_spin_orbit_eV_per_atom": -1.742, "band_gap_with_spin_orbit_eV": 2.59, "least_direct_gap_with_spin_orbit_eV": 2.79, "dimensions_of_bonding": 3, "is_polar": false, "nearest_neighbours_Å": {"Hf–S": 2.57, "Na–S": 2.83, "K–S": 3.02}, "neighbours": {"K1": "6 S (2 at 3.02 and 4 at 3.22 Å) [KS₆ octahedron, angles 73 to 107°]", "K2": "6 S (2 at 3.06, 2 at 3.16 and 2 at 3.24 Å)", "Na": "6 S (2 at 2.83 and 4 at 2.86 Å) [NaS₆ octahedron, angles 83 to 97°]", "Hf": "6 S (2 at 2.57 and 4 at 2.58 Å) [HfS₆ octahedron, angles 81 to 95°]", "S1": "2 Hf at 2.58 Å, 1 Na at 2.83 Å and 3 K (1 at 3.02 and 2 at 3.16 Å)", "S2": "2 Hf at 2.57 and 2.58 Å (98° apart), 1 Na at 2.86 Å and 3 K (1 at 3.06, 1 at 3.22 and 1 at 3.24 Å)"}, "shortest_distances_of_other_pairs_Å": {"K–K": 3.64, "Hf–Hf": 3.88, "Na–Hf": 3.88}, "lowest_mixture_of_other_formulas": [{"formula": "K2HfS3", "space_group": "P6_3/mcm", "share_of_atoms": 0.75, "formation_energy_eV_per_atom": -1.723, "structure_is_by_analogy": true}, {"formula": "Na2HfS3", "space_group": "C2/m", "share_of_atoms": 0.25, "formation_energy_eV_per_atom": -1.72, "structure_is_by_analogy": true}], "energy_above_that_mixture_meV_per_atom": -21}, "notes_on_the_results": {"notes": ["Through its 6 S, Na shares edges with 6 Hf. Through its 6 S, Hf shares edges with 3 Na and 3 Hf. That count leaves out K.", "The relaxed crystal is itself among the listed phases, one from OQMD.", "No moments survive from a start with parallel spins.", "The band gap is indirect, from Γ to the zone-boundary point k = (0, 1, 0). The least direct gap lies at the zone-boundary point k = (0, 1, 0). Here k is in the reciprocal axes of the conventional cell."]}, "run_times": {"relaxation_and_ground_state": ["The learned potential PET-MAD, first guess at the structure, which DFT may not use (12 atoms): 15 s on 4 vCPUs (AMD EPYC).", "r²SCAN single point, 2 runs (12 atoms): 8 s (3×3×3 k-mesh) and 23 s (40 k-points, spin-polarised) on 4 vCPUs (Intel Xeon).", "r²SCAN single point (12 atoms, 180 k-points): 13 s on 16 vCPUs (Intel Xeon).", "r²SCAN relaxation (12 atoms, 40 k-points, 5 steps): 8 s on 16 vCPUs (Intel Xeon).", "r²SCAN single point with band energies (12 atoms, 40 k-points, bands at 76 k-points): 8 s on 16 vCPUs (Intel Xeon).", "r²SCAN single point with band energies (12 atoms, 40 k-points, bands at 10 k-points): 14 s on 4 vCPUs (Intel Xeon).", "r²SCAN+SOC single point with band energies (12 atoms, 3×3×3 k-mesh, bands at 10 k-points): 13 s on 16 vCPUs (Intel Xeon).", "Together these used 15 vCPU-minutes."]}}